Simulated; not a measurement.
{"formula": "ErMoO4Cl", "space_group": "C2/m", "property": "point defect", "of": {"defect": "Mo on Er's site"}, "method": {"name": "HSE06 supercell at one k-point, with the atoms held where r²SCAN left them after a search in PBEsol, and corrected for its size", "program": "VASP 6.6.1, with our DFT code for the band gap and the permittivities, and pydefect 0.10.1 for the correction"}, "notes": ["Charges from +3 to −3 were calculated, in a supercell of 56 atoms whose images lie 9.9 Å apart. There, at one mean-value k-point, away from Γ, VASP relaxed 29 defect structures with PBEsol, and then, with r²SCAN, the best at each charge that the defect held. A relaxation stops, often at its first step in the second functional, once it is predicted to gain under 4 meV more in the first or 8 meV in the second, and that gain is counted. One that runs out of steps may have up to 50 meV left. The size correction (after Kumagai and Oba) uses a static permittivity of 8.2 to 10.2 by axis.", "Each charge's spin was chosen at a k-point that splits degenerate levels, and in PBEsol unless another came close there, so a higher one may be the true one. Only the nearest neighbours are listed, so longer bonds may be left out.", "In such a compound of Mo, HSE06's gap may be too wide as well as too narrow, and the levels' depths err with it.", "The remaining notes are on the crystal's structure and ground state.", "Er is calculated as trivalent, with its 4f electrons held in the core, so their moment and levels are left out. Its PAW file is pslibrary's, regenerated with an added f projector that was set by agreement with VASP.", "The gap in r²SCAN is usually too narrow, but the 4f levels that are left out, above all Pr's and Tb's, can really lie inside a wide gap, and make the real one narrower still."], "caution": "Some of these results are doubtful; see the notes after them.", "values": {"host_band_gap_eV": 3.76, "stable_charges": null, "transition_levels": [{"charges": "+3/+2", "above_valence_band_eV": null, "below_conduction_band_eV": null}, {"charges": "+2/+1", "above_valence_band_eV": null, "below_conduction_band_eV": null}, {"charges": "+1/0", "above_valence_band_eV": null, "below_conduction_band_eV": null}, {"charges": "0/-2", "above_valence_band_eV": null, "below_conduction_band_eV": null}]}, "structure": {"cell": {"a": 10.157, "b": 7.162, "c": 6.785, "beta": 107.41}, "sites": [["Er", "4i", 0.2229, 0, 0.1105], ["Mo", "4i", 0.3626, 0, 0.7314], ["O", "4i", 0.2954, 0, 0.4636], ["O", "4i", 0.4569, 0, 0.1989], ["O", "8j", 0.2006, 0.309, 0.1534], ["Cl", "4i", 0.0093, 0, 0.7645]], "relaxed_in": "r²SCAN", "starting_structure": "a calculated one from the Materials Project"}, "ground_state": {"method": "r²SCAN", "program": "our DFT code", "energy_above_hull_meV_per_atom": 0, "magnetic_order_without_4f_moments": "none"}, "notes_on_the_results": {"notes": ["VASP then ran HSE06 on six of the defect's structures and on the perfect cell, with the atoms held. Those are the states that were stable in r²SCAN or might become so, with any other spin that lay lowest in PBEsol but that neither of the two could hold, and the hybrid hasn't tested any other charge. The valence-band top is the perfect cell's highest level, moved by r²SCAN's step from its k-point to the true top, and the gap of 3.8 eV is HSE06's by our DFT code. The 4f electrons of Er are held in the core, so any band edge, level or trapping that they would bring is left out.", "As the Fermi level rises through the gap, the defect's charge seems to go from +3 to +2, then +1, then 0, then −2. (+3/+2) isn't settled, and came out 0.36 eV above the valence-band top and 3.39 eV below the conduction-band bottom. (+2/+1) isn't settled, and came out 1.06 eV above the valence-band top and 2.70 eV below the conduction-band bottom. (+1/0) isn't settled, and came out 1.74 eV above the valence-band top and 2.02 eV below the conduction-band bottom. (0/−2) isn't settled, and came out 3.54 eV above the valence-band top and 0.21 eV below the conduction-band bottom. It takes more than one electron at once (negative U), and there the charge −1 lies 0.30 eV higher.", "Counting from the valence-band top, the study from r²SCAN's energies, in the same gap, has (+3/+2) at 0.58 eV; (+2/+1) at 1.20 eV; (+1/0) at 1.79 eV.", "At a charge of +3, it has 4 O at 1.78 to 1.93 Å and 2 Cl at 2.37 to 2.53 Å, where Er had 6 O at 2.25 to 2.55 Å and 2 Cl at 2.68 to 2.74 Å (of which 2 O are now 3.21 to 3.28 Å away), and lies 0.4 Å off the site, and one Cl atom has moved 0.8 Å towards the defect's site. At a charge of +2, with one unpaired electron and 82% of the atoms' spin on one Mo, it has 4 O at 1.79 to 2.00 Å and 2 Cl at 2.41 to 2.53 Å, where Er had 6 O at 2.25 to 2.55 Å and 2 Cl at 2.68 to 2.74 Å (of which 2 O are now 3.09 to 3.19 Å away), and lies 0.4 Å off the site, and one Cl atom has moved 0.9 Å towards the defect's site. At a charge of +1, with two unpaired electrons and 88% of the atoms' spin on one Mo, it has 4 O at 1.98 to 2.14 Å and 2 Cl at 2.44 Å, where Er had 6 O at 2.25 to 2.55 Å and 2 Cl at 2.68 to 2.74 Å (of which 2 O are now 3.23 Å away), and lies 0.4 Å off the site. At a charge of 0, with three unpaired electrons and 85% of the atoms' spin on one Mo, it has 4 O at 2.01 to 2.18 Å and 2 Cl at 2.47 to 2.53 Å, where Er had 6 O at 2.25 to 2.55 Å and 2 Cl at 2.68 to 2.74 Å (of which 2 O are now 3.20 Å away), and lies 0.4 Å off the site. At a charge of −2, with one unpaired electron and 57% of the atoms' spin on one Mo, it has 4 O at 1.98 to 2.13 Å and 2 Cl at 2.46 to 2.56 Å, where Er had 6 O at 2.25 to 2.55 Å and 2 Cl at 2.68 to 2.74 Å (of which 2 O are now 3.22 to 3.26 Å away), and lies 0.4 Å off the site.", "At a charge of +3, HSE06 leaves a force of 1.6 eV/Å, net of any in the perfect cell, on an atom, so that state might gain up to some tenths of an eV by relaxing.", "Where Mo has a partly filled d or f shell, its levels are less sure, since its structures and spins come from semilocal functionals, and a hybrid too can misplace such a shell. At a charge of −2 the host's own atoms have taken moments in the hybrid, which the runs without spin lack. That can make it far too stable, so these levels and energies can't be trusted. That near the conduction-band bottom, and at so high a charge, (0/−2) may not lie in the gap at all, given the error of the correction for the cell's size."], "on_the_method": {"known_error": "This sort of defect wasn't checked systematically, but donors' levels deeper than 0.1 eV were 0.3 eV from measured ones on average, and anion vacancies' 0.5 eV."}}, "run_times": {"this_property": ["Our DFT code, r²SCAN single point (14 atoms, 48 k-points): 9 s on 4 vCPUs (AMD EPYC).", "Our DFT code, HSE06 single point with band energies (14 atoms, 48 k-points, bands at 5 k-points): 2.3 min on 16 vCPUs (AMD EPYC).", "Our DFT code, r²SCAN single point with band energies (14 atoms, 84 k-points, bands at 4 k-points): 12 s on 4 vCPUs (AMD EPYC).", "Our DFT code, r²SCAN DFPT Γ-point phonons, permittivity and Born charges with their ground state (14 atoms, 48 k-points): 4.8 min on 16 vCPUs (AMD EPYC).", "pydefect, finite-size charge corrections, 37 runs: 2 to 6 s each on 4 vCPUs, summing to 1.7 min.", "Its runs, timed or not, include those on the perfect crystal, and the semilocal search for the defect's structures."]}}